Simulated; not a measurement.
{"formula": "ZrNb4Mo", "space_group": "C2/m", "property": "optical response and colour of a metal", "method": {"name": "r²SCAN", "program": "dft", "known_error": "In our tests on 21 metals, its reflectance near 633 nm missed the measured one by 4 percentage points in the median, but by 19 to 28 in copper, TiN and AuAl₂, and in an earlier test by 38 in VN."}, "notes": ["The spectrum is that of independent particles, without local fields or spin–orbit coupling. The free electrons' damping isn't calculated, but taken as 0.1 eV. The transitions between bands are smeared by 0.1 eV, and their lifetimes, which would smooth peaks and dips, are left out.", "A reflectance is a flat surface's at normal incidence, and the colour is that of its mirror reflection in daylight. They and ε are means over polarisations. The film is free-standing and has that mean ε, and the sunlight is AM1.5G. The sphere is far smaller than the wavelength, and a value for a range is a mean over photon energy.", "The lowest plasmon is taken as the first energy at which ε₁ rises through zero with an ε₂ under 2, or under 5 if that zero is sharp. The strongest peak of energy loss can lie far higher. Over 8 eV ε₁ often grazes zero, so the plasmon can be many eV wide, and another zero could have counted. Its energy hasn't been tested against measurement."], "structure": {"cell": {"a": 9.946, "b": 4.727, "c": 5.601, "beta": 123.61}, "sites": [["Zr", "2a", 0, 0, 0], ["Nb", "4i", 0.3182, 0, 0.6554], ["Nb", "4i", 0.3455, 0, 0.183], ["Mo", "2c", 0, 0, 0.5]], "relaxed_in": "r²SCAN", "starting_structure": "a calculated one from the Alexandria database"}, "values": {"unscreened_plasma_energy_of_free_electrons_eV": 5.05, "least_unscreened_plasma_energy_over_polarisations_eV": 4.82, "polarisation_of_plasmon_and_onset": "in the direction in which the crystal conducts best", "lowest_plasmon_eV": 10.55, "interband_onset_eV": null, "reflectance_percent": {"450 nm": 56, "550 nm": 57, "633 nm": 61, "650 nm": 61}, "permittivity_at_633_nm": {"ε1": -5.8, "ε2": 22}, "interband_ε2": {"0.5 eV": 163, "0.75 eV": 79, "1 eV": 43, "1.25 eV": 31, "1.5 eV": 24, "2 eV": 21, "3 eV": 19, "5 eV": 16}, "plasmonic_quality_−ε1/ε2_at_633_nm": 0.26, "colour_CIELAB": {"L*": 80, "a*": 2, "b*": 1, "C*": 2}, "sunlight_absorbed_by_an_opaque_piece_percent": 32, "daylight_through_a_10_nm_film_percent": 20, "width_of_hyperbolic_range_eV": 0.0, "absorption_of_a_small_sphere_in_water_um2_per_um3": {"400 to 700 nm": 12, "700 to 1350 nm": 3.8}, "mean_interband_ε2_from_800_to_2500_nm": 58}, "ground_state": {"method": "r²SCAN", "program": "dft", "energy_above_hull_meV_per_atom": 58, "magnetic_order": "none"}, "notes_on_the_results": {"notes": ["The free electrons' plasma energy is 5.05 eV (5.4 at 17° from a, 4.9 at 51° from c and 4.8 along b). The plasmon is given for light polarised in the direction in which the crystal conducts best. With the transitions between bands, the lowest plasmon lies at 10.55 eV, where that polarisation's ε₁ rises through zero and ε₂, with the free electrons' part, is 1.1.", "For light polarised in the direction in which the crystal conducts best, the ε₂ of the transitions between bands is already over 1 at 0.3 eV, the lowest energy that is looked at, so no onset is given. A clear window, in which it stays under 1 just above the plasmon, is looked for only where the plasmon lies under 5 eV.", "At 633 nm, depending on the polarisation, the reflectance runs from 60 to 62%, a contrast of 2 points.", "The absorption of a small sphere of it in water has no strong, clear peak between 0.5 and 5 eV, but rises to 31 μm² per μm³ by 5 eV. The sphere's plasmon needs ε₁ near −3.5 and a small ε₂."]}, "run_times": {"this_property": ["r²SCAN single point with independent-particle optics (6 atoms, 576 k-points, 288-point k-mesh for the optics, 103 bands, k·p interpolation between the k-points): 93 s on 4 vCPUs (AMD EPYC)."]}}